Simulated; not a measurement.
{"material": "amorphous SiO₂/largely crystalline HfO₂ with an oxide layer of 50% Ga and 50% Sr", "family": "dipole layers between amorphous silica and largely crystalline hafnia", "design": {"dopant": "Sr", "codopant": "Ga", "share": 50}, "added_cations_1e14_per_cm2": {"Ga": 3.63, "Sr": 3.63}, "method": "Learned potentials made this structure. NEP89 quenched the two films, and PET-MAD relaxed them, and then, with every mass set to 25 u, melted the middle of the stack at 5000 K, held it at 3200 K for 4.5 ps, cooled it to 1400 K in 9 ps and then to 100 K, and relaxed it. r²SCAN at 500 eV (PAW, Γ point, dipole correction) then relaxed it for up to 12 steps, towards 0.12 eV/Å. Atoms tagged 0 stayed where the potentials put them, and those tagged 2 moved as one body. The undoped stacks' and crystalline oxides' values were calculated beforehand in the DFT code, with the same PAW files. A threshold shift is the vacuum step of a blank, which is the same stack with a layer of HfO₂, less this stack's.", "check_against_measurements": "This method missed its check: for six elements, differences between mean shifts were 0.32 V off, where 0.25 was allowed and predicting no change gives 0.44. That supports a large change's direction, and not its size. The other quantities are unchecked. No measured shift was compared for Ga. Measured with Sr alone, in other stacks: the most negative of five caps of unknown dose (Kirsch et al., Applied Physics Letters, 2008), whose shifts were 0.25 to 0.6 V in size (Sivasubramani et al., VLSI Symposium 2007).", "limits": "There is no silicon channel, gate metal or fixed charge, and the layer was put at the interface by hand. The potentials have no explicit long-range electrostatics. PET-MAD's energies favour large dipoles more than r²SCAN's do, so it probably exaggerates differences between layers. The slab's free faces can set its gap. The melt's height is fixed by an assumed volume for each oxide, which the added thickness mostly repeats.", "note": "This is one small glass. Its step scatters from glass to glass by 0.6 to 1.2 V, depending on the layer, so only the mean of many is a prediction. A state's shares are as the DFT code divides it among the atoms, and another division would give other shares.", "zero_of_the_shifts": "The blank only adds HfO₂ to HfO₂, which should shift nothing, yet its vacuum step lies 0.26 ± 0.05 V from that of the stack with no layer, for an unknown cause. So the zero of these shifts is unsure by about that much, and those from the blank were mostly more negative than the measured ones.", "threshold_shift_of_all_cells_V": {"mean": -0.615, "standard_error": 0.08, "cells": 128, "mean_from_the_stack_with_no_layer": -0.35}, "r2SCAN": {"vacuum_step_hafnia_less_silica_eV": -1.108, "slab_gap_eV": 3.75, "highest_filled_state_shares": {"Si": 0.0, "O": 0.95, "Hf": 0.05, "Ga": 0.0, "Sr": 0.0}, "lowest_empty_state_shares": {"Si": 0.01, "O": 0.54, "Hf": 0.03, "Ga": 0.21, "Sr": 0.21}, "threshold_shift_V": -0.435, "largest_force_left_eV_per_angstrom": 0.098, "dopants": {"Ga": {"effective_coordination_number": 3.99, "oxygen_bond_angstrom": 1.865, "share_of_its_oxygens_on_Si": 0.08, "share_of_its_oxygens_on_Hf": 0.75}, "Sr": {"effective_coordination_number": 4.38, "oxygen_bond_angstrom": 2.517, "share_of_its_oxygens_on_Si": 0.35, "share_of_its_oxygens_on_Hf": 0.53}}, "Si_O_Si_bridges": 46, "oxygens_on_one_Si": 4, "O_O_bonds": 0}, "structure_from_the_learned_potentials": {"cell_angstrom": [10.5, 10.5, 29.0], "elements": "Si O Si Si Si O O O O Si O O Si O O O O O Si O O Si O O Si Si O Si O Si O O O O Si O O Si O Si O O O Si Si O Si Si Si O Si O O O Si O O O O O O O O Si O O O O O Si O O Hf O Hf O O O O O O Hf O O O Hf Hf O Hf O O Hf Hf Hf O O Hf O Hf O O Hf Hf Hf O Hf O O O Hf O O Hf Hf Hf O O O O O O Hf O O Hf O O O O O O O O O O Hf O O Hf Hf O O O O O Ga Sr O O Ga O Sr O Ga O Sr O O O Ga Sr O", "tags": "000010011100010000011100110110011101101110000110110000111001101111001000221212122212212122222111211121122122221122122121122111222221111112111111111111111111111111", "positions_angstrom": [[8.664, 9.329, 6.304], [10.185, 8.838, 6.243], [7.684, 6.596, 6.157], [7.259, 2.282, 8.583], [7.65, 9.007, 11.736], [2.057, 10.131, 6.225], [5.978, 1.662, 7.789], [2.733, 5.593, 11.446], [4.55, 7.486, 11.989], [2.805, 2.393, 9.134], [9.453, 3.037, 5.31], [3.985, 9.291, 7.7], [4.941, 5.082, 6.33], [10.09, 10.315, 9.646], [10.035, 4.465, 7.559], [1.264, 8.725, 8.289], [8.048, 9.364, 7.824], [1.68, 3.224, 8.356], [7.469, 8.053, 8.624], [1.059, 9.234, 13.656], [3.608, 7.283, 9.568], [1.833, 9.914, 12.455], [6.226, 5.941, 5.814], [8.746, 0.332, 5.694], [5.276, 4.368, 9.249], [3.99, 6.411, 10.885], [8.416, 2.32, 7.468], [9.188, 0.8, 10.585], [4.171, 3.199, 9.386], [5.539, 1.998, 6.243], [4.389, 0.881, 5.973], [0.184, 6.042, 12.21], [10.309, 7.63, 10.1], [7.911, 1.426, 9.811], [3.386, 0.126, 7.014], [2.21, 2.091, 10.594], [0.442, 5.016, 9.944], [2.026, 5.938, 6.178], [8.612, 10.359, 11.805], [4.689, 9.114, 11.815], [6.748, 3.699, 9.176], [6.88, 1.986, 5.321], [7.811, 8.13, 5.556], [4.512, 8.522, 9.002], [0.859, 4.606, 8.473], [10.113, 1.986, 11.244], [1.143, 2.262, 11.778], [1.22, 8.806, 6.667], [1.604, 5.314, 12.58], [5.172, 5.351, 10.54], [9.922, 4.499, 5.93], [8.8, 5.603, 5.535], [1.813, 5.718, 7.779], [5.887, 7.891, 8.483], [10.006, 6.134, 10.684], [2.09, 5.968, 13.952], [3.503, 9.801, 12.714], [4.932, 5.23, 7.934], [3.539, 5.602, 5.712], [1.604, 9.383, 10.938], [1.288, 3.679, 12.574], [0.9, 5.006, 5.414], [4.592, 9.547, 10.258], [0.569, 9.004, 9.722], [7.644, 8.425, 10.213], [8.505, 5.737, 10.854], [4.967, 3.49, 6.019], [1.839, 7.519, 5.925], [8.182, 8.027, 12.868], [8.409, 1.913, 5.897], [7.998, 6.759, 7.772], [3.024, 1.074, 8.258], [6.211, 5.188, 22.164], [7.323, 3.438, 21.874], [4.536, 10.408, 19.486], [10.044, 10.436, 21.676], [8.434, 10.448, 17.839], [7.653, 1.689, 23.688], [4.486, 4.129, 15.304], [4.844, 1.686, 23.639], [10.043, 3.431, 21.672], [3.547, 10.436, 23.263], [5.903, 6.915, 18.023], [2.075, 10.435, 21.871], [7.324, 10.441, 21.874], [1.96, 8.619, 18.247], [0.959, 1.686, 22.153], [5.931, 5.192, 20.069], [0.961, 8.686, 22.155], [2.402, 8.687, 23.685], [2.402, 1.688, 23.679], [8.799, 3.436, 23.261], [0.961, 5.184, 22.154], [9.729, 3.381, 19.582], [0.689, 1.601, 19.989], [8.478, 6.73, 17.949], [6.212, 8.69, 22.162], [8.658, 5.198, 19.928], [9.82, 6.927, 19.588], [7.499, 8.349, 16.104], [4.795, 10.439, 21.68], [4.565, 6.957, 19.594], [1.908, 5.18, 18.463], [8.798, 10.438, 23.262], [7.655, 5.187, 23.69], [1.897, 1.65, 18.254], [10.096, 1.687, 23.632], [4.845, 5.187, 23.638], [2.073, 6.936, 21.872], [6.208, 1.689, 22.163], [3.17, 10.354, 17.824], [1.94, 5.165, 16.349], [3.547, 6.935, 23.264], [3.545, 3.436, 23.263], [9.815, 10.414, 19.486], [10.042, 6.935, 21.672], [4.845, 8.686, 23.635], [3.4, 8.695, 19.744], [2.402, 5.186, 23.684], [0.687, 8.67, 19.974], [5.941, 1.758, 19.845], [8.801, 6.936, 23.263], [7.655, 8.692, 23.689], [3.4, 1.658, 19.667], [4.523, 3.428, 19.549], [3.417, 5.15, 19.872], [4.794, 6.936, 21.679], [10.097, 5.184, 23.629], [4.794, 3.436, 21.68], [2.074, 3.438, 21.867], [10.097, 8.681, 23.631], [0.664, 6.89, 18.081], [8.654, 8.657, 19.615], [5.937, 8.672, 19.975], [3.154, 3.476, 17.961], [7.194, 8.746, 18.161], [0.654, 3.416, 18.184], [7.323, 6.94, 21.879], [7.24, 1.58, 18.139], [7.211, 5.176, 18.516], [0.682, 10.392, 17.959], [8.68, 1.611, 19.717], [6.831, 2.015, 16.182], [2.05, 8.17, 16.112], [5.908, 10.352, 18.0], [6.092, 3.631, 16.057], [2.762, 10.348, 15.313], [0.652, 5.216, 20.064], [1.542, 1.018, 12.749], [8.295, 6.695, 16.119], [6.173, 9.542, 12.262], [9.285, 9.308, 14.581], [8.258, 3.472, 18.105], [2.895, 3.585, 16.046], [9.833, 6.748, 15.112], [8.347, 5.706, 13.135], [3.221, 6.854, 18.058], [5.722, 3.815, 17.926], [2.122, 1.956, 16.113], [1.176, 6.655, 15.455], [4.416, 6.539, 15.965], [7.092, 5.284, 15.787]]}, "structure_after_r2SCAN": {"cell_angstrom": [10.5, 10.5, 29.0], "elements": "Si O Si Si Si O O O O Si O O Si O O O O O Si O O Si O O Si Si O Si O Si O O O O Si O O Si O Si O O O Si Si O Si Si Si O Si O O O Si O O O O O O O O Si O O O O O Si O O Hf O Hf O O O O O O Hf O O O Hf Hf O Hf O O Hf Hf Hf O O Hf O Hf O O Hf Hf Hf O Hf O O O Hf O O Hf Hf Hf O O O O O O Hf O O Hf O O O O O O O O O O Hf O O Hf Hf O O O O O Ga Sr O O Ga O Sr O Ga O Sr O O O Ga Sr O", "tags": "000010011100010000011100110110011101101110000110110000111001101111001000221212122212212122222111211121122122221122122121122111222221111112111111111111111111111111", "positions_angstrom": [[8.664, 9.329, 6.304], [10.185, 8.838, 6.243], [7.684, 6.596, 6.157], [7.259, 2.282, 8.583], [7.709, 8.932, 11.778], [2.057, 10.131, 6.225], [5.978, 1.662, 7.789], [2.751, 5.496, 11.4], [4.493, 7.438, 11.996], [2.796, 2.379, 9.141], [9.453, 3.037, 5.31], [3.985, 9.291, 7.7], [4.941, 5.082, 6.33], [10.068, 10.236, 9.599], [10.035, 4.465, 7.559], [1.264, 8.725, 8.289], [8.048, 9.364, 7.824], [1.68, 3.224, 8.356], [7.469, 8.053, 8.624], [1.174, 8.941, 13.689], [3.601, 7.278, 9.558], [1.813, 9.796, 12.514], [6.226, 5.941, 5.814], [8.746, 0.332, 5.694], [5.271, 4.358, 9.244], [3.969, 6.381, 10.862], [8.416, 2.32, 7.468], [9.143, 0.712, 10.519], [4.156, 3.201, 9.398], [5.539, 1.998, 6.243], [4.389, 0.881, 5.973], [0.288, 5.978, 12.241], [10.354, 7.582, 10.108], [7.859, 1.364, 9.774], [3.386, 0.126, 7.014], [2.227, 1.941, 10.57], [0.492, 4.988, 9.954], [2.026, 5.938, 6.178], [8.58, 10.318, 11.746], [4.706, 9.068, 11.821], [6.75, 3.697, 9.179], [6.88, 1.986, 5.321], [7.811, 8.13, 5.556], [4.512, 8.522, 9.002], [0.859, 4.606, 8.473], [10.078, 1.916, 11.089], [1.083, 2.083, 11.687], [1.22, 8.806, 6.667], [1.642, 5.083, 12.521], [5.186, 5.354, 10.526], [9.922, 4.499, 5.93], [8.8, 5.603, 5.535], [1.813, 5.718, 7.779], [5.887, 7.891, 8.483], [10.095, 6.107, 10.722], [2.28, 5.344, 13.962], [3.51, 9.741, 12.713], [4.932, 5.23, 7.934], [3.539, 5.602, 5.712], [1.599, 9.313, 10.965], [1.216, 3.508, 12.421], [0.9, 5.006, 5.414], [4.623, 9.525, 10.269], [0.584, 8.968, 9.736], [7.658, 8.352, 10.231], [8.59, 5.697, 10.825], [4.967, 3.49, 6.019], [1.839, 7.519, 5.925], [8.311, 7.964, 12.895], [8.409, 1.913, 5.897], [7.998, 6.759, 7.772], [3.024, 1.074, 8.258], [6.336, 3.626, 21.985], [7.447, 1.876, 21.694], [4.677, 8.878, 19.341], [10.169, 8.874, 21.497], [8.563, 8.889, 17.582], [7.778, 0.127, 23.508], [4.654, 2.563, 15.178], [4.969, 0.124, 23.46], [10.168, 1.869, 21.492], [3.671, 8.873, 23.083], [5.987, 5.37, 17.844], [2.199, 8.873, 21.691], [7.449, 8.878, 21.695], [2.089, 7.138, 18.134], [1.084, 0.123, 21.974], [6.059, 3.613, 19.859], [1.086, 7.123, 21.976], [2.527, 7.124, 23.506], [2.526, 0.126, 23.499], [8.923, 1.873, 23.081], [1.086, 3.622, 21.974], [9.877, 1.828, 19.393], [0.801, 0.067, 19.815], [8.563, 5.229, 17.813], [6.336, 7.128, 21.983], [8.791, 3.638, 19.711], [9.941, 5.368, 19.397], [7.56, 6.784, 15.882], [4.92, 8.876, 21.5], [4.681, 5.409, 19.42], [2.049, 3.634, 18.272], [8.923, 8.876, 23.083], [7.78, 3.624, 23.51], [2.038, 0.111, 18.091], [10.221, 0.124, 23.453], [4.97, 3.625, 23.459], [2.198, 5.373, 21.692], [6.333, 0.127, 21.984], [3.293, 8.838, 17.728], [2.133, 3.676, 16.093], [3.672, 5.372, 23.084], [3.669, 1.873, 23.083], [9.919, 8.869, 19.316], [10.166, 5.372, 21.493], [4.97, 7.123, 23.456], [3.549, 7.156, 19.609], [2.526, 3.623, 23.505], [0.799, 7.095, 19.79], [6.064, 0.173, 19.713], [8.926, 5.374, 23.084], [7.78, 7.13, 23.51], [3.522, 0.138, 19.515], [4.659, 1.877, 19.389], [3.539, 3.607, 19.689], [4.918, 5.374, 21.5], [10.221, 3.622, 23.449], [4.918, 1.874, 21.501], [2.198, 1.875, 21.688], [10.222, 7.119, 23.452], [0.747, 5.311, 17.812], [8.774, 7.125, 19.427], [6.079, 7.12, 19.791], [3.31, 1.972, 17.78], [7.292, 7.184, 17.992], [0.805, 1.883, 17.992], [7.448, 5.377, 21.7], [7.35, 0.057, 17.971], [7.338, 3.588, 18.289], [0.777, 8.89, 17.798], [8.787, 0.045, 19.52], [7.074, 0.433, 15.964], [2.042, 6.865, 16.091], [6.029, 8.817, 17.826], [6.276, 2.033, 15.866], [3.095, 8.82, 15.184], [0.792, 3.685, 19.867], [1.373, 0.858, 12.703], [8.424, 5.163, 15.992], [6.2, 9.391, 12.307], [9.464, 8.512, 15.036], [8.447, 1.902, 17.914], [3.035, 2.028, 15.87], [9.934, 5.379, 15.002], [8.258, 5.61, 13.014], [3.306, 5.345, 17.89], [5.93, 2.054, 17.778], [2.3, 0.39, 15.988], [1.219, 5.285, 15.549], [4.465, 4.974, 15.788], [7.206, 3.72, 15.918]]}, "run_times": ["melt and quench of 2 cells with the learned potential PET-MAD, 64 runs (162 atoms): 2,303 to 5,479 s each on 4 vCPUs (AMD EPYC, Intel Xeon).", "r²SCAN relaxation, 128 runs (162 atoms): 106 to 926 s each on 16 vCPUs (AMD EPYC, Intel Xeon).", "HSE06 single point, 4 runs (162 atoms): 407 to 569 s each on 16 vCPUs (AMD EPYC)."]}